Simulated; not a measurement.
{"formula": "Ni4Ge3Si", "space_group": "P2_1/m", "property": "surface energy and work function", "of": {"face": "(0 0 1)", "termination": "Ge, with Ni at 0.62 Å, Ni at 1.29 Å and Si at 1.88 Å beneath it as cut"}, "method": {"name": "r²SCAN on a slab", "program": "dft", "known_error": "In our r²SCAN tests, work functions were 0.2 eV too low on average and up to 0.7 (37 faces of 16 crystals), and five elements' mean surface energies within 21% of measurement; compounds' are untested."}, "notes": ["The slab has no spin, so any moment that Ni would take up at the face is left out.", "The surface stress is rough: in our test on one face of a metal, it went from 0.8 to 1.9 N/m with the mesh and the thickness.", "The cut breaks 22.2 Ni–Ge (2.33 to 2.48 Å), 11.1 Ge–Ge (2.81 Å) and 11.1 Ni–Ni (2.83 Å) bonds per nm², for the two new faces together.", "The slab is bare and stoichiometric. A learned potential (PET-OMat) chose its cut and starting positions, from which r²SCAN relaxed it. A reconstruction may have been missed, and no other thickness was tried."], "values": {"surface_energy_J_per_m2": 1.59, "work_function_eV": 4.55, "tensile_surface_stress_averaged_over_directions_N_per_m": 1.0, "outer_atoms_move_out_from_slab_middle_A": {"Ge": -0.08}}, "structure": {"cell": {"a": 5.28, "b": 3.406, "c": 11.514, "beta": 90.03}, "sites": [["Ni", "2e", 0.001, 0.25, 0.0984], ["Ni", "2e", 0.482, 0.25, 0.1567], ["Ni", "2e", 0.502, 0.25, 0.6577], ["Ni", "2e", 0.9933, 0.25, 0.5986], ["Ge", "2e", 0.3103, 0.25, 0.4579], ["Ge", "2e", 0.3122, 0.25, 0.9554], ["Ge", "2e", 0.8114, 0.25, 0.2903], ["Si", "2e", 0.8144, 0.25, 0.7921]], "relaxed_in": "r²SCAN", "starting_structure": "an ordered model of a disordered alloy, made by putting other elements into a structure from the Materials Project or the Crystallography Open Database and relaxing it with the learned potential PET-OMat", "slab": {"atoms": 16, "thickness_A": 11.5, "surface_cell": {"a": 3.41, "b": 5.28, "gamma": 90.0}}}, "ground_state": {"method": "r²SCAN", "program": "dft", "energy_above_hull_meV_per_atom": 21, "magnetic_order": "none"}, "notes_on_the_results": {"notes": ["Another cut of this face gives 1.53 J/m²."]}, "run_times": {"this_property": ["The learned potential PET-OMat, first guess at the structure, which DFT may not use (16 atoms): 7 s on 4 vCPUs (AMD EPYC).", "The learned potential PET-OMat, screening and relaxations of candidate slabs, 4 runs (at most 112 atoms): from 50 s (1 face) to 3.2 min (14 faces) on 16 vCPUs, summing to 6.6 min.", "r²SCAN relaxation in a fixed cell, 5 runs (cell with vacuum, 5 steps): from 15 s (16 atoms, 77 k-points) to 62 s (32 atoms, 44 k-points) on 16 vCPUs (AMD EPYC), summing to 2.9 min.", "r²SCAN single point, 8 runs: from 14 s (16 atoms, 176 k-points, cell with vacuum) to 68 s (48 atoms, 80 k-points, cell with vacuum) on 16 vCPUs (AMD EPYC), summing to 4.8 min.", "Together these used 3.8 vCPU-hours.", "These runs were for 5 cuts of its faces together."]}}